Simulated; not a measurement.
{"formula": "CuNiTeO6", "space_group": "P4_2nm", "property": "band gap", "method": {"name": "HSE06, without phonons or spin–orbit coupling, but for the values that name the coupling", "program": "dft", "known_error": "In our tests on 44 magnetic insulators of 3d metals, HSE06 missed the measured gap, mostly an edge of absorption, by 0.7 eV on average, and was usually too wide."}, "notes": ["Whether the gap is direct is judged in the zone of the magnetic cell, which is twice as large as the crystal's primitive cell and folds its bands.", "HSE06 can hold up moments and open a false gap in a compound that is really a metal, as many with one d electron or a mixed valence are.", "That is with the moments along c, and is only an estimate, since a magnet's band edges may be other states in the two methods.", "The remaining notes are on the crystal's structure and ground state.", "r²SCAN binds monovalent Cu in oxides too weakly against divalent Cu and the metal, by about 0.1 eV for each Cu atom in our test against measurement. So it makes Cu₂O unstable against CuO and Cu, though the real one is stable.", "r²SCAN+U can choose the wrong magnetic order, or give one to a crystal that really has none."], "caution": "The crystal's structure or ground state is in some doubt; see the notes after the results.", "values": {"band_gap_eV": 1.49, "gap_type": "indirect, but nearly direct", "least_direct_gap_eV": 1.5, "band_gap_with_spin_orbit_eV": 1.48, "sizes_of_the_largest_moments_within_atomic_spheres_μB": {"Cu": 1.12, "Ni": 0.94, "O": 0.12}}, "structure": {"cell": {"a": 4.536, "c": 8.908}, "sites": [["Cu", "2a", 0, 0, 0], ["Ni", "2a", 0, 0, 0.3337], ["Te", "2a", 0, 0, 0.6693], ["O", "4c", 0.1929, 0.1929, 0.8329], ["O", "4c", 0.1912, 0.1912, 0.5002], ["O", "4c", 0.1953, 0.1953, 0.1695]], "relaxed_in": "r²SCAN+U (U = 2.4 eV on Ni)", "starting_structure": "a calculated one from the Alexandria database"}, "ground_state": {"method": "r²SCAN+U", "program": "dft", "energy_above_hull_meV_per_atom": 66, "band_gap_eV": 0.22, "band_gap_with_spin_orbit_eV": 0.22, "magnetic_order": "antiferromagnetic"}, "notes_on_the_results": {"notes": ["The gap with spin–orbit coupling is HSE06's, less the 0.01 eV that the coupling takes from the gap in r²SCAN+U on this structure.", "The coupling changes the ground state's gap, and its direct gaps on average, by so little that the bands are taken not to be inverted by it.", "The remaining notes are on the crystal's structure and ground state.", "The ground state's band edges weren't searched for again with spin–orbit coupling, so its gap with that may be too wide."]}, "run_times": {"this_property": ["HSE06 single point with band energies, 2 runs (36 atoms, 32 k-points, spin-polarised): 2.3 min (bands at 3 k-points) and 2.4 min (bands at 5 k-points) on 32 vCPUs (AMD EPYC)."]}}